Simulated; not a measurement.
{"formula": "Zr3Cu4Ge2", "space_group": "P-62m", "property": "plasma frequency and Fermi velocity", "method": {"name": "r²SCAN", "program": "The DFT code and BoltzTraP2 26.3.1", "known_error": "In our tests on 28 metals, its plasma frequencies missed the measured ones by 13% in the median and were mostly too high, most of all in the magnets Fe and FeSn, at 1.7 and 2.6 times the measured."}, "notes": ["BoltzTraP2 interpolated the bands from 748 irreducible k-points. The sums over the Fermi surface are at 300 K, without spin–orbit coupling. The plasma frequency is Drude's, unscreened. All electrons are taken to have one mean free path λ, which isn't calculated. Correlations that make electrons heavier are left out."], "structure": {"cell": {"a": 6.404, "c": 4.007}, "sites": [["Zr", "3f", 0.4082, 0, 0], ["Cu", "1a", 0, 0, 0], ["Cu", "3g", 0.7617, 0, 0.5], ["Ge", "2d", "1/3", "2/3", 0.5]], "relaxed_in": "r²SCAN", "starting_structure": "a calculated one from the Materials Project"}, "values": {"plasma_frequency_eV": 2.09, "rms_fermi_velocity_1e5_m_per_s": 2.68, "resistivity_times_mean_free_path_1e-16_ohm_m2": 33.3, "lowest_plasma_frequency_eV": 2.04, "highest_plasma_frequency_eV": 2.19, "resistivity_times_mean_free_path_along_best_axis_1e-16_ohm_m2": 32.8, "resistivity_times_mean_free_path_along_worst_axis_1e-16_ohm_m2": 34.5}, "ground_state": {"method": "r²SCAN", "program": "dft", "energy_above_hull_meV_per_atom": 0, "magnetic_order": "none"}, "notes_on_the_results": {"notes": ["The plasma frequency is 2.04 eV in the ab plane and 2.19 along c, with a root mean square of 2.09.", "The resistivity times λ is 32.8 × 10⁻¹⁶ Ω m² in the ab plane and 34.5 along c, with a harmonic mean of 33.3."]}, "run_times": {"this_property": ["r²SCAN single point with band energies, 2 runs (9 atoms, 360 k-points): 71 s (bands at 70 k-points) and 1.7 min (bands at 126 k-points) on 4 vCPUs (AMD EPYC).", "r²SCAN single point with band energies, 5 runs (9 atoms, 360 k-points): from 24 s (bands at 320 k-points) to 55 s (bands at 324 k-points) on 16 vCPUs, summing to 3.2 min.", "BoltzTraP2, band interpolation and Boltzmann transport, 4 runs (9 atoms): from 3 s (5 bands, 70 irreducible k-points) to 8 s (5 bands, 748 irreducible k-points) on 4 vCPUs (AMD EPYC), summing to 18 s.", "Together these used 64 vCPU-minutes."]}}